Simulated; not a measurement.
{"formula": "Fe6Ge2B", "space_group": "P-62m", "property": "orbital make-up of the electronic states", "method": {"name": "r²SCAN, with Löwdin's projections of the states", "program": "our DFT code", "known_error": "In our tests on 61 crystals, our DFT code and VASP agreed within 0.05 eV on a centre and 1 point on a share nine times in ten, but another choice of orbitals often changes a share by 10 to 60% of itself, and typically moves a centre by 0.1 eV, or by 0.3 for an early metal's d and 0.7 for a metal's p."}, "notes": ["Our DFT code projects the states on free atoms' orbitals, made orthogonal by Löwdin's method, and our own script averages over energy, so counts and shares are approximate.", "A shell's centre is the mean energy of the middle 80% of its filled states, over all its element's atoms, and its marks are the means around their 10% and 90% points. Its count includes its share of the bonds, so a formally empty shell has one too.", "Energies are from the Fermi level, and states are counted down to −12 eV, or −17 for Ge 4s, Ge 4p and B 2p. A shell may have gaps between its marks, so its centre is a mean and needn't be a level. Weight in a distant band can pull a mark far out, and the centre too.", "Densities of states are of both spins, and are converged to about 5%, except beside narrow peaks and in dips. Those at the Fermi level are averaged over about 0.1 eV, so beside a steep edge they take in its tail.", "The rest of the states lies in shells that aren't named, such as most elements' outer s, or in no orbital, as between the atoms. Most metals' empty p shells aren't projected on, so their neighbours' counts and shares take in part of that weight.", "The remaining notes are on the crystal's structure and ground state.", "r²SCAN puts the magnetic metals Cr, Fe and Co too low in energy beside many of their compounds, so one that has been made can seem unstable, most of all where that element is among its competing phases.", "r²SCAN can give a metal moments that are too large, or that the real one lacks, and can choose the wrong order."], "structure": {"cell": {"a": 6.287, "c": 2.991}, "sites": [["Fe", "3f", 0.2376, 0, 0], ["Fe", "3g", 0.6295, 0, 0.5], ["Ge", "2c", "1/3", "2/3", 0], ["B", "1b", 0, 0, 0.5]], "relaxed_in": "r²SCAN", "starting_structure": "a calculated one from the Open Quantum Materials Database"}, "values": {"filled_shells": {"Fe 3d": {"electrons_per_atom": 6.8, "centre_eV": -2.9, "lower_mark_eV": -5.2, "upper_mark_eV": -1.0}, "Ge 4s": {"electrons_per_atom": 1.4, "centre_eV": -10.08, "lower_mark_eV": -12.1, "upper_mark_eV": -4.7}, "Ge 4p": {"electrons_per_atom": 3.2, "centre_eV": -4.64, "lower_mark_eV": -7.6, "upper_mark_eV": -1.7}, "B 2p": {"electrons_per_atom": 2.8, "centre_eV": -4.69, "lower_mark_eV": -6.8, "upper_mark_eV": -2.2}}, "states_at_the_fermi_level_per_eV_per_atom": 0.51, "mean_states_per_eV_per_atom_in_ranges_from_the_fermi_level": {"−1.5 to 0 eV": 0.57, "−0.3 to 0 eV": 0.5, "0 to 0.3 eV": 0.32, "0 to 1.5 eV": 0.83}, "shares_at_the_fermi_level_percent": {"Fe 3d": 87, "Ge 4p": 6, "B 2p": 2, "Ge 4s": 1, "the rest": 5}, "states_at_the_fermi_level_per_eV_per_atom_of_its_element": {"Fe 3d": 0.66, "Ge 4s": 0.028, "Ge 4p": 0.13, "B 2p": 0.074}}, "ground_state": {"method": "r²SCAN", "program": "our DFT code", "energy_above_hull_meV_per_atom": 22, "magnetic_order": "ferromagnetic"}, "notes_on_the_results": {"notes": ["Within 1.5 eV of the Fermi level the density of states, per eV and atom and averaged over about 0.1 eV, is highest (1.63) at +1.30 eV. Within 1.5 eV of the Fermi level it is lowest (0.28) at +0.20 eV."]}, "run_times": {"this_property": ["Our DFT code, r²SCAN single point with density of states (9 atoms, 588 k-points, 3,168-point k-mesh for the density of states, spin-polarised): 50 s on 16 vCPUs (AMD EPYC)."]}}